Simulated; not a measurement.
{"material": "amorphous Ge₂₂Sb₂₂Se₅₆", "family": "selector and phase-change alloys", "design": {"base": "Se", "second": "Sb", "second_percent": 22, "third": "Ge", "third_percent": 22, "fourth": null, "fourth_percent": 0}, "nominal_atomic_percent": {"Ge": 22.0, "Sb": 22.0, "Se": 56.0}, "method": "One cell of this glass, which learned potentials quenched from the melt and DFT then relaxed. One cell's values scatter about the glass's. The melts were cooled under a load, which was chosen to bring six trial glasses near their measured densities. So fast a quench leaves more disorder than a real glass has, and the composition may really crystallise or unmix. VASP then calculated the cells in r²SCAN+rVV10 at one k-point, without spin. A learned potential proposes how the ions follow a strain or a field, and directions in which it slides are pinned. That can leave one cell's modulus a fifth too high. The moduli are Voigt's averages, an upper bound. Neighbours are counted within 0.4 Å of the sum of their covalent radii but not across four-membered rings, and their means are over the atoms. The mean bond length averages each kind of bond's median. The formation energy is from the elements' crystals and molecules, with no correction. The electrons' responses are plain r²SCAN's. The spectrum is of independent electrons on a finer mesh, with the empty bands raised by HSE06's shift. Tauc's line is fitted where α is 100,000 to 400,000 per cm. The index is at 1550 nm, from that spectrum alone. The index leaves out the defects' absorption, below the Tauc gap or under 0.25 eV in r²SCAN. A nearly gapless cell's index can be a fifth from the others'.", "check_against_measurements": {"summary": "Against measurements on chalcogenide films and glasses, this method's mean error, and its root-mean-square error in a change, were: density 3% low and 4% (32 cases, and 1 with no value); Young's modulus 14% low and 20% (32 cases); index 7% high and 11% (18 cases); dielectric constant κ 4% high and 24% (8 cases, and 2 with no value); Tauc gap 22% low and 29% (27 cases). Over amorphous materials of all sorts, they were 1% high and 2% for 50 bond lengths, and 1% high and 13% for 53 coordination numbers. Between like materials the Tauc gap did no better than predicting no change. There were too few cases to judge dielectric constant κ. No formation energy or thermal conductivity was compared.", "properties": {"density": {"bar": "met", "least_change_taken_as_resolved": "10%"}, "Young's modulus": {"bar": "missed, with an error in a change of 20%, against a bar of 13% and 44% for predicting no change", "least_change_taken_as_resolved": "22%"}, "refractive index": {"bar": "missed, with an error in a change of 11%, against a bar of 3.5% and 22% for predicting no change", "least_change_taken_as_resolved": "13%"}, "mean bond length": {"bar": "missed, with an error in a change of 2.7% among films, against a bar of 2% and 22% for predicting no change", "least_change_taken_as_resolved": "4%"}, "mean coordination number": {"bar": "missed, with an error in a change of 13% (15% among films), against a bar of 10% and 69% for predicting no change", "least_change_taken_as_resolved": "17%"}}, "failed": {"Tauc gap, between like materials": "an error in a change of 29%, against a bar of 9% and 24% for predicting no change"}}, "atoms_in_the_cell": {"Ge": 22, "Sb": 22, "Se": 56}, "density_g_per_cm3": 4.86, "youngs_modulus_gpa": 18.368, "mean_coordination": 2.72, "mean_bond_length_angstrom": 2.536, "formation_energy_ev_per_atom": -0.165, "static_dielectric_constant": 18.231, "refractive_index": 3.149, "tauc_gap_ev": 1.207, "bulk_modulus_gpa": 16.54, "shear_modulus_gpa": 6.984, "electronic_dielectric_constant": 9.162, "hse06_gap_between_levels_at_gamma_ev": 1.264, "failures": [], "structure_from_the_learned_potential": {"cubic_cell_side_angstrom": 14.373, "positions_angstrom": {"Ge": [[7.652, 12.4, 14.037], [2.425, 11.612, 9.223], [1.677, 4.774, 5.441], [9.705, 11.082, 9.642], [10.772, 14.015, 0.889], [1.147, 4.692, 2.013], [10.425, 6.76, 9.837], [10.136, 11.909, 2.102], [3.352, 7.931, 9.663], [2.325, 1.561, 3.555], [2.917, 11.835, 12.831], [12.83, 12.602, 12.095], [13.385, 10.47, 1.741], [1.519, 0.812, 8.59], [6.568, 7.224, 2.275], [11.453, 5.221, 1.544], [0.033, 7.736, 5.621], [12.67, 2.254, 9.565], [4.285, 1.411, 10.029], [5.008, 12.512, 11.607], [4.395, 0.164, 0.041], [9.233, 0.862, 3.72]], "Sb": [[4.228, 2.788, 0.723], [13.821, 6.525, 7.916], [7.285, 9.151, 9.379], [13.381, 7.698, 14.021], [6.978, 4.312, 9.108], [10.6, 12.074, 6.599], [12.536, 6.524, 3.942], [5.989, 5.703, 12.796], [7.106, 1.595, 6.502], [7.262, 10.126, 4.58], [2.766, 13.242, 5.455], [11.198, 7.562, 7.293], [1.82, 10.85, 3.971], [5.599, 7.087, 6.171], [2.66, 3.707, 12.845], [9.595, 4.33, 10.491], [7.943, 3.984, 1.787], [10.01, 0.34, 10.645], [5.248, 9.783, 0.205], [1.731, 4.31, 8.111], [11.128, 2.233, 12.744], [14.113, 8.486, 9.921]], "Se": [[10.952, 7.296, 0.397], [3.401, 3.54, 4.373], [8.668, 0.188, 14.207], [4.002, 14.322, 3.288], [1.805, 0.847, 10.863], [8.882, 13.011, 8.268], [2.731, 9.974, 14.266], [6.733, 3.308, 13.876], [10.812, 5.571, 5.651], [4.635, 12.516, 9.255], [10.747, 3.152, 8.526], [0.763, 0.455, 4.924], [0.353, 12.275, 2.388], [12.359, 14.283, 9.617], [3.312, 1.915, 7.509], [14.292, 10.106, 5.648], [9.221, 9.863, 6.291], [11.521, 10.421, 3.277], [7.263, 4.182, 6.507], [4.28, 3.858, 10.878], [5.89, 5.074, 2.905], [5.594, 0.329, 12.309], [2.41, 9.508, 8.096], [9.695, 1.408, 5.941], [12.65, 10.529, 13.87], [8.178, 7.79, 3.919], [7.161, 1.838, 3.032], [7.466, 7.215, 0.08], [12.64, 0.121, 13.838], [1.341, 2.201, 1.488], [10.341, 12.376, 11.854], [0.922, 12.934, 7.865], [7.109, 11.443, 11.888], [5.152, 8.545, 11.023], [0.126, 8.389, 1.981], [13.631, 4.927, 0.362], [8.827, 8.012, 11.16], [1.293, 11.245, 11.244], [12.422, 6.914, 11.185], [11.929, 10.891, 8.539], [8.82, 10.586, 0.63], [5.314, 9.667, 6.286], [11.147, 1.392, 2.456], [2.201, 13.758, 13.979], [4.735, 8.728, 2.492], [2.176, 7.014, 4.81], [5.641, 12.521, 1.014], [8.661, 12.911, 3.696], [3.694, 5.901, 13.986], [7.624, 7.036, 7.842], [14.021, 4.265, 4.127], [1.654, 7.109, 11.081], [4.022, 6.171, 8.158], [13.25, 3.193, 11.625], [7.152, 1.636, 9.113], [14.162, 2.306, 7.678]]}}, "structure_relaxed_by_dft": {"cubic_cell_side_angstrom": 14.378, "positions_angstrom": {"Ge": [[7.903, 12.719, 13.633], [2.296, 11.464, 9.166], [1.67, 4.549, 5.36], [10.255, 10.661, 10.683], [10.908, 0.207, 1.218], [1.319, 4.581, 2.195], [10.308, 6.94, 9.555], [10.294, 12.234, 1.863], [3.2, 7.811, 9.443], [2.566, 1.448, 3.695], [2.967, 11.722, 12.693], [13.22, 13.304, 12.661], [13.645, 10.64, 1.615], [1.325, 0.69, 8.642], [6.635, 7.183, 2.19], [11.51, 5.236, 1.766], [14.23, 7.501, 5.23], [12.483, 2.375, 9.388], [4.174, 1.332, 10.08], [5.006, 12.313, 11.446], [4.57, 0.019, 14.275], [9.137, 0.691, 4.075]], "Sb": [[4.38, 2.559, 0.785], [13.632, 6.409, 7.616], [6.89, 9.406, 8.737], [13.478, 7.317, 13.996], [6.909, 4.413, 9.092], [10.124, 12.095, 7.327], [11.994, 7.196, 3.713], [5.958, 5.714, 12.772], [6.613, 1.62, 6.598], [6.951, 10.112, 4.504], [2.836, 13.074, 5.57], [11.048, 7.474, 6.945], [2.004, 10.597, 4.116], [5.422, 6.827, 5.977], [2.726, 3.641, 13.01], [9.573, 4.493, 10.37], [8.264, 3.672, 1.624], [10.0, 0.668, 11.318], [5.695, 10.052, 0.34], [1.531, 4.144, 8.022], [11.435, 2.672, 12.947], [14.056, 8.461, 9.549]], "Se": [[10.979, 7.012, 0.09], [3.626, 3.437, 4.508], [9.074, 1.245, 0.162], [4.205, 14.167, 3.499], [1.635, 0.678, 10.908], [8.647, 12.29, 9.43], [3.188, 9.861, 14.1], [6.82, 3.361, 13.724], [10.711, 5.502, 5.298], [4.523, 12.359, 9.098], [10.748, 3.546, 8.297], [0.909, 0.319, 4.927], [1.001, 12.082, 2.268], [11.928, 0.11, 9.631], [3.153, 1.879, 7.597], [14.242, 9.938, 5.444], [8.802, 9.971, 6.448], [11.855, 11.054, 3.17], [7.197, 4.159, 6.507], [4.257, 3.734, 10.955], [6.163, 4.998, 2.786], [5.695, 0.134, 12.129], [2.226, 9.416, 7.904], [9.103, 0.858, 6.432], [13.123, 10.893, 13.738], [8.205, 7.949, 3.827], [7.23, 1.924, 3.312], [7.413, 7.358, 14.306], [12.935, 0.89, 0.078], [1.711, 2.017, 1.539], [10.771, 12.989, 12.642], [0.787, 12.827, 7.83], [6.817, 10.925, 12.067], [4.99, 8.573, 10.666], [14.377, 8.363, 1.891], [13.744, 4.795, 0.515], [8.681, 8.462, 10.522], [1.207, 11.112, 11.226], [12.088, 7.591, 11.07], [11.732, 10.497, 8.615], [9.047, 10.8, 0.465], [5.029, 9.445, 6.211], [11.258, 1.358, 3.307], [2.342, 13.675, 13.886], [4.797, 8.641, 2.525], [2.113, 6.805, 4.653], [5.952, 12.739, 1.052], [8.693, 12.803, 3.555], [3.648, 5.939, 13.918], [7.409, 7.049, 7.667], [14.216, 3.829, 4.08], [1.483, 6.959, 10.81], [3.845, 5.978, 7.985], [13.346, 3.426, 11.297], [6.928, 1.705, 9.188], [14.01, 2.114, 7.537]]}}, "run_times": ["melt and quench on a learned NEP in LAMMPS, and an anneal on PET-MAD-S 1.6, 6 runs (100 atoms): 893 to 1,060 s each on 4 vCPUs (AMD EPYC).", "r²SCAN+rVV10 relaxation in VASP, 6 runs (100 atoms): 903 to 1,868 s each on 16 vCPUs (AMD EPYC, Intel Xeon).", "r²SCAN response to a field in VASP, 3 runs (100 atoms): 1,126 to 2,751 s each on 16 vCPUs (AMD EPYC, Intel Xeon).", "r²SCAN+rVV10 force constants in VASP, 3 runs (100 atoms): 481 to 722 s each on 16 vCPUs (AMD EPYC, Intel Xeon).", "r²SCAN+rVV10 elastic constants in VASP, 6 runs (100 atoms): 757 to 1,935 s each on 16 vCPUs (AMD EPYC, Intel Xeon).", "HSE06 levels in VASP, 4 runs (100 atoms): 138 to 238 s each on 16 vCPUs (AMD EPYC, Intel Xeon).", "r²SCAN optical spectrum in VASP, 4 runs (100 atoms): 367 to 634 s each on 16 vCPUs (AMD EPYC).", "r²SCAN response to a field in VASP, with no result: 4,478 s on 16 vCPUs (AMD EPYC)."]}